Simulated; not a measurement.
{"material": "amorphous Bi₅₃Ti₃₀Si₁₇ oxide", "family": "optical oxide films and glasses", "design": {"base": "Bi", "second": "Ti", "second_percent": 30, "third": "Si", "third_percent": 17, "fourth": null, "fourth_percent": 0}, "nominal_atomic_percent": {"Bi": 19.38, "O": 63.44, "Si": 6.22, "Ti": 10.97}, "method": "One cell of this glass, which learned potentials quenched from the melt and DFT then relaxed. One cell's values scatter about the glass's. Springs kept the hot anions from pairing. So fast a quench leaves more disorder than a real glass has, and the composition may really crystallise or unmix. VASP then calculated the cells in r²SCAN+rVV10 at one k-point, without spin. A cell counts as relaxed if no force is over 0.15 eV/Å. A learned potential proposes how the ions follow a strain or a field, and directions in which it slides are pinned. That can leave one cell's modulus a fifth too high. The moduli are Voigt's averages, an upper bound. Neighbours are counted within 1.32 times the cation's usual distance to its three nearest anions, and their means are over the cations. The mean bond length averages each kind of bond's median. The formation energy is from the elements' crystals and molecules, whose runs had their own cutoff and k-meshes, with no correction. The electrons' responses are plain r²SCAN's. ε∞ and the Born charges are from our DFT code, by perturbation theory on a 3×3×3 mesh, and the ions' part of κ from its r²SCAN+rVV10 forces at one k-point. For the charges and the ions' part, our DFT code first relaxed each cell's atoms and volume again, in r²SCAN+rVV10. ε∞, the other values and any relaxed structure shown are of the cells as VASP had relaxed them. The spectrum is VASP's, of independent electrons on a 2×2×2 mesh, with the empty bands raised by HSE06's shift. Tauc's line is fitted where α is 30,000 to 200,000 per cm, and no gap is given where it ends well below the cells' lowest transitions. The index is at 633 nm, from our DFT code's ε∞, with that spectrum's dispersion.", "check_against_measurements": {"summary": "Against measurements on dense films and bulk glasses of oxides and oxynitrides, this method's mean error, and its root-mean-square error in a change, were: density 1% low and 5% (45 cases); Young's modulus 18% low and 21% (29 cases); index 1% high and 3% (34 cases); dielectric constant κ 3% low and 37% (76 cases); Tauc gap 13% low and 23% (31 cases, and 1 with no value). Over amorphous materials of all sorts, they were 1% high and 2% for 50 bond lengths, and 1% high and 13% for 53 coordination numbers. No formation energy or thermal conductivity was compared. Those cases had ε∞, the Born charges and the forces from VASP, so the index and κ with our DFT code's haven't been compared with measurements.", "properties": {"density": {"bar": "met", "least_change_taken_as_resolved": "12%"}, "Young's modulus": {"bar": "missed, with an error in a change of 21% (23% among films), against a bar of 11% and 64% for predicting no change", "least_change_taken_as_resolved": "26%"}, "refractive index": {"bar": "missed, with an error in a change of 4.1% among films, against a bar of 3.5% and 19% for predicting no change", "least_change_taken_as_resolved": "7%"}, "dielectric constant κ": {"bar": "missed, with an error in a change of 37% (45% among films), against a bar of 15% and 90% for predicting no change", "least_change_taken_as_resolved": "57%"}, "Tauc gap": {"bar": "missed, with an error in a change of 23%, against a bar of 9% and 39% for predicting no change", "least_change_taken_as_resolved": "26%"}, "mean bond length": {"bar": "missed, with an error in a change of 2.7% among films, against a bar of 2% and 22% for predicting no change", "least_change_taken_as_resolved": "4%"}, "mean coordination number": {"bar": "missed, with an error in a change of 13% (15% among films), against a bar of 10% and 69% for predicting no change", "least_change_taken_as_resolved": "17%"}}}, "atoms_in_the_cell": {"Bi": 18, "O": 61, "Si": 6, "Ti": 11}, "density_g_per_cm3": 6.352, "youngs_modulus_gpa": 65.049, "mean_coordination": 4.971, "mean_bond_length_angstrom": 2.079, "formation_energy_ev_per_atom": -2.326, "static_dielectric_constant": 22.554, "refractive_index": 2.226, "tauc_gap_ev": 3.675, "bulk_modulus_gpa": 53.309, "shear_modulus_gpa": 25.084, "electronic_dielectric_constant": 4.686, "hse06_gap_between_levels_at_gamma_ev": 3.866, "failures": [], "structure_from_the_learned_potential": {"cubic_cell_side_angstrom": 11.296, "positions_angstrom": {"Bi": [[10.191, 5.737, 8.231], [4.557, 8.374, 10.228], [2.419, 3.174, 7.832], [3.464, 0.434, 5.585], [6.59, 11.264, 3.62], [7.814, 4.843, 3.843], [3.521, 6.43, 6.032], [6.915, 6.004, 0.371], [9.223, 0.773, 0.51], [10.56, 7.405, 4.818], [10.916, 0.887, 7.448], [5.89, 3.481, 8.913], [0.224, 8.846, 0.27], [8.222, 9.561, 9.8], [0.549, 4.068, 5.093], [2.733, 4.88, 10.838], [7.382, 8.51, 5.68], [6.085, 2.349, 1.07]], "O": [[2.155, 6.856, 10.27], [1.701, 0.761, 10.075], [4.404, 5.692, 0.647], [0.816, 4.088, 9.309], [8.697, 4.955, 1.584], [8.71, 7.318, 7.808], [2.144, 5.159, 2.059], [8.64, 10.524, 7.947], [0.029, 0.654, 1.988], [0.682, 2.568, 0.219], [1.311, 7.648, 2.047], [2.995, 1.08, 1.388], [1.823, 9.217, 9.302], [10.524, 1.86, 9.323], [10.773, 5.656, 6.104], [2.987, 7.458, 7.826], [10.068, 8.534, 1.866], [7.918, 1.712, 3.701], [5.426, 0.204, 1.626], [4.93, 3.55, 2.458], [3.962, 10.577, 10.621], [7.513, 0.095, 10.623], [1.829, 1.048, 4.369], [9.003, 6.323, 10.689], [9.645, 3.459, 4.611], [2.035, 7.629, 4.971], [6.013, 7.055, 6.788], [6.58, 10.849, 5.915], [10.201, 10.495, 10.828], [6.055, 9.711, 9.301], [0.816, 9.713, 3.886], [8.591, 1.705, 6.328], [1.723, 10.224, 0.87], [9.914, 3.907, 10.751], [10.32, 0.843, 4.713], [3.918, 4.544, 9.015], [7.453, 4.829, 8.164], [6.31, 7.025, 9.768], [0.374, 2.756, 6.786], [3.774, 7.224, 3.026], [11.2, 5.896, 3.448], [5.978, 6.106, 2.812], [1.698, 0.205, 7.42], [3.677, 2.506, 6.01], [6.194, 3.905, 5.124], [8.481, 6.662, 4.75], [5.819, 8.714, 4.231], [0.262, 7.317, 8.404], [3.479, 9.927, 3.066], [6.59, 4.019, 10.881], [7.38, 8.309, 1.983], [4.971, 1.302, 4.178], [5.089, 1.843, 10.572], [8.47, 10.717, 1.938], [4.868, 8.788, 1.045], [3.629, 4.711, 4.256], [6.532, 1.212, 8.369], [11.213, 5.766, 0.81], [8.774, 9.29, 4.06], [4.14, 0.269, 8.305], [2.086, 4.883, 6.639]], "Si": [[11.195, 3.057, 10.191], [8.704, 9.169, 2.431], [0.831, 6.086, 2.12], [1.775, 7.628, 8.861], [9.104, 1.935, 4.777], [9.728, 5.242, 0.365]], "Ti": [[5.587, 7.935, 2.64], [7.073, 6.556, 8.136], [2.517, 10.94, 9.028], [0.428, 0.173, 3.694], [2.272, 8.56, 3.421], [4.055, 5.425, 2.527], [4.741, 3.205, 4.467], [7.539, 0.425, 7.134], [1.421, 0.864, 0.663], [5.427, 0.226, 9.634], [3.847, 10.655, 1.345]]}}, "structure_relaxed_by_dft": {"cubic_cell_side_angstrom": 11.241, "positions_angstrom": {"Bi": [[10.145, 5.691, 8.187], [4.492, 8.282, 10.164], [2.396, 3.141, 7.8], [3.44, 0.386, 5.56], [6.562, 11.178, 3.607], [7.769, 4.839, 3.842], [3.522, 6.393, 5.979], [6.851, 6.005, 0.388], [9.198, 0.767, 0.474], [10.544, 7.416, 4.848], [10.852, 0.869, 7.415], [5.852, 3.441, 8.884], [0.241, 8.783, 0.254], [8.192, 9.441, 9.719], [0.57, 4.045, 5.033], [2.682, 4.855, 10.782], [7.361, 8.464, 5.698], [6.086, 2.343, 1.087]], "O": [[2.104, 6.85, 10.208], [1.773, 0.859, 10.003], [4.377, 5.704, 0.65], [0.773, 4.111, 9.272], [8.635, 4.961, 1.614], [8.628, 7.302, 7.78], [2.136, 5.118, 2.058], [8.596, 10.455, 7.87], [0.005, 0.647, 1.926], [0.681, 2.61, 0.246], [1.34, 7.618, 2.007], [3.001, 1.108, 1.396], [1.824, 9.213, 9.251], [10.462, 1.842, 9.317], [10.691, 5.602, 6.069], [3.038, 7.465, 7.804], [10.023, 8.471, 1.867], [7.859, 1.712, 3.686], [5.418, 0.188, 1.601], [4.907, 3.539, 2.449], [3.978, 10.529, 10.564], [7.424, 0.054, 10.547], [1.802, 1.044, 4.322], [8.954, 6.344, 10.659], [9.635, 3.434, 4.528], [1.966, 7.59, 4.96], [5.984, 6.929, 6.696], [6.521, 10.833, 5.891], [10.142, 10.416, 10.72], [6.016, 9.602, 9.214], [0.79, 9.643, 3.829], [8.585, 1.727, 6.311], [1.751, 10.195, 0.846], [9.816, 3.899, 10.72], [10.257, 0.799, 4.677], [3.878, 4.535, 8.974], [7.499, 4.749, 8.132], [6.24, 6.932, 9.69], [0.356, 2.749, 6.763], [3.749, 7.179, 3.07], [11.166, 5.894, 3.455], [5.938, 6.063, 2.842], [1.728, 0.225, 7.353], [3.667, 2.473, 6.015], [6.148, 3.865, 5.133], [8.431, 6.675, 4.74], [5.771, 8.686, 4.249], [0.27, 7.323, 8.273], [3.481, 9.895, 3.089], [6.579, 4.006, 10.847], [7.323, 8.27, 2.001], [4.923, 1.281, 4.125], [5.078, 1.841, 10.524], [8.425, 10.662, 1.909], [4.782, 8.741, 1.067], [3.586, 4.663, 4.248], [6.521, 1.235, 8.347], [11.16, 5.737, 0.81], [8.724, 9.28, 4.06], [4.18, 0.238, 8.248], [2.071, 4.873, 6.613]], "Si": [[11.111, 3.07, 10.164], [8.663, 9.122, 2.428], [0.835, 6.064, 2.116], [1.767, 7.626, 8.781], [9.068, 1.927, 4.741], [9.658, 5.244, 0.385]], "Ti": [[5.532, 7.912, 2.665], [7.03, 6.458, 8.075], [2.56, 10.926, 8.967], [0.415, 0.16, 3.64], [2.278, 8.514, 3.41], [4.045, 5.364, 2.52], [4.702, 3.159, 4.474], [7.503, 0.45, 7.095], [1.448, 0.899, 0.638], [5.477, 0.18, 9.637], [3.835, 10.59, 1.346]]}}, "run_times": ["r²SCAN response to a field in our DFT code, 8 runs (96 to 104 atoms): 32 to 43 s each on one H100.", "r²SCAN+rVV10 relaxation in our DFT code, 4 runs (96 to 104 atoms): 54 to 683 s each on 8 vCPUs (AMD EPYC, Intel Xeon).", "r²SCAN+rVV10 force constants in our DFT code, along moves proposed by the learned potential PET-MAD-S 1.6, 4 runs (96 to 104 atoms): 415 to 1,016 s each on 8 vCPUs (Intel Xeon)."]}